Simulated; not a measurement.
{"formula": "Ba2CaSi4B2O14", "space_group": "I-42m", "property": "surface energy and band edges", "of": {"face": "(1 0 0)", "terminations": ["2 O, with 2 O at 0.14 Å and B at 0.62 Å beneath it as cut", "2 O, with 2 O at 0.36 Å and 2 Si at 0.87 Å beneath it as cut"]}, "method": {"name": "r²SCAN on a slab", "program": "dft"}, "notes": ["The cut parts a slightly buckled plane of atoms, and a face that ends in the whole plane can have very different values.", "The cut breaks 7.1 Ba–O (2.72 to 3.20 Å), 3.5 Si–O (1.64 Å), 1.8 B–O (1.47 Å) and 1.8 Ca–O (2.35 Å) bonds per nm², for the two new faces together.", "The slab's two sides differ, so its energy and stress are their means, and any pair of numbers is in the order of the terminations.", "The slab is bare and stoichiometric. A learned potential (PET-OMat) chose its cut.", "The remaining notes are on the crystal's structure and ground state.", "The gap in r²SCAN is typically 20 to 30% too narrow, by our tests."], "caution": "Some of these results are doubtful; see the notes after them.", "values": {"mean_surface_energy_J_per_m2": null, "ionisation_energy_eV": null, "electron_affinity_eV": null}, "structure": {"cell": {"a": 10.947, "c": 10.296}, "sites": [["Ba", "8i", 0.2048, 0.2048, 0.4991], ["Ca", "4e", 0, 0, 0.2553], ["Si", "16j", 0.0146, 0.2987, 0.7636], ["B", "8f", 0.167, 0, 0], ["O", "8i", 0.0937, 0.0937, 0.0664], ["O", "16j", 0.0029, 0.1969, 0.3455], ["O", "16j", 0.0604, 0.2462, 0.9023], ["O", "16j", 0.1107, 0.3765, 0.2116]], "relaxed_in": "r²SCAN", "starting_structure": "a measured one from the Crystallography Open Database", "slab": {"atoms": 138, "thickness_A": 16.4, "surface_cell": {"a": 10.3, "b": 10.95, "gamma": 90.0}}}, "ground_state": {"method": "r²SCAN", "program": "dft", "energy_above_hull_meV_per_atom": 0, "magnetic_order": "none"}, "notes_on_the_results": {"notes": ["As cut, the slab has an electric field inside, from a polar cut or from charge that passes between its sides, and it wasn't relaxed. Another termination of this face needn't have one. Such a field tilts a slab's levels, and makes its energy depend on its thickness. So its figures are unreliable, and none is given as a value."], "on_the_method": {"known_error": "None applies, since it gives no value."}}, "run_times": {"this_property": ["The learned potential PET-OMat, first guess at the structure, which DFT may not use (46 atoms): 12 s on 4 vCPUs (AMD EPYC).", "The learned potential PET-OMat, screening and relaxations of candidate slabs, 5 runs: from 3.8 min (at most 128 atoms, 1 face) to 17 min (at most 200 atoms, 8 faces) on 16 vCPUs, summing to 42 min.", "r²SCAN relaxation in a fixed cell (92 atoms, 4 k-points, cell with vacuum, 6 steps): 42 s on 16 vCPUs (AMD EPYC).", "r²SCAN single point, 3 runs: from 45 s (46 atoms, 36 k-points) to 2.5 min (92 atoms, 9 k-points, cell with vacuum) on 4 vCPUs (AMD EPYC), summing to 4.6 min.", "r²SCAN single point (46 atoms, 325 k-points): 7 s on one H100 GPU.", "r²SCAN relaxation in a fixed cell, 2 runs (4 k-points, cell with vacuum): 41 s (92 atoms, 7 steps) and 53 s (138 atoms, 6 steps) on 16 vCPUs (AMD EPYC).", "r²SCAN single point, 8 runs: from 20 s (92 atoms, 4 k-points, cell with vacuum) to 5.1 min (138 atoms, 30 k-points, cell with vacuum) on 16 vCPUs (AMD EPYC), summing to 15 min.", "r²SCAN single point, 2 runs (46 atoms, 20 k-points): 39 to 42 s each on 4 vCPUs (AMD EPYC).", "r²SCAN single point with band energies (138 atoms, 9 k-points, bands at 10 k-points, cell with vacuum): 2.5 min on 16 vCPUs (AMD EPYC).", "r²SCAN single point with band energies, 2 runs (46 atoms, bands at 1 k-point): 16 s (2×2×2 k-mesh) and 20 s (16 k-points) on 4 vCPUs (AMD EPYC).", "HSE06 single point with band energies (46 atoms, 2×2×2 k-mesh, bands at 1 k-point): 40 s on 16 vCPUs (AMD EPYC).", "HSE06 single point (92 atoms, 4 k-points, cell with vacuum): 1.9 min on 16 vCPUs (AMD EPYC).", "Together these used 18 vCPU-hours and 7 s of an H100.", "These runs were for 4 cuts of its faces together."]}}